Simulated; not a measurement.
{"material": "amorphous SiO₂/largely crystalline HfO₂ with an oxide layer of 75% Li and 25% Pr", "family": "dipole layers between amorphous silica and largely crystalline hafnia", "design": {"dopant": "Pr", "codopant": "Li", "share": 75}, "added_cations_1e14_per_cm2": {"Li": 5.44, "Pr": 1.81}, "method": "Learned potentials made this structure. NEP89 quenched the two films, and PET-MAD relaxed them, and then, with every mass set to 25 u, melted the middle of the stack at 5000 K, held it at 3200 K for 4.5 ps, cooled it to 1400 K in 9 ps and then to 100 K, and relaxed it. r²SCAN in our DFT code at 500 eV (PAW, Γ point, dipole correction) then relaxed it for up to 12 steps, towards 0.12 eV/Å. Atoms tagged 0 stayed where the potentials put them, and those tagged 2 moved as one body. The undoped stacks' and crystalline oxides' values were calculated beforehand in our DFT code, with the same PAW files. A threshold shift is the vacuum step of a blank, which is the same stack with a layer of HfO₂, less this stack's. The learned potential is poor for open 4f shells, so it melted La in place of Pr, and only the DFT relaxation tells the two apart. There Pr is trivalent, with its 4f electrons held in the core, so their levels are left out of the gap.", "check_against_measurements": "This method missed its check: for six elements, differences between mean shifts were 0.32 V off, where 0.25 was allowed and predicting no change gives 0.44. That supports a large change's direction, and not its size. The other quantities are unchecked. No measured shift was compared for Li. No measured shift was compared for Pr.", "limits": "There is no silicon channel, gate metal or fixed charge, and the layer was put at the interface by hand. The potentials have no explicit long-range electrostatics. PET-MAD's energies favour large dipoles more than r²SCAN's do, so it probably exaggerates differences between layers. The slab's free faces can set its gap. The melt's height is fixed by an assumed volume for each oxide, which the added thickness mostly repeats.", "note": "This is one small glass. Its step scatters from glass to glass by 0.6 to 1.2 V, depending on the layer, so only the mean of many is a prediction. A state's shares are as our DFT code divides it among the atoms, and another division would give other shares.", "caution": "Some of these results are doubtful; see the notes after them.", "zero_of_the_shifts": "The blank only adds HfO₂ to HfO₂, which should shift nothing, yet its vacuum step lies 0.26 ± 0.05 V from that of the stack with no layer, for an unknown cause. So the zero of these shifts is unsure by about that much, and those from the blank were mostly more negative than the measured ones.", "threshold_shift_of_all_cells_V": {"mean": -0.906, "standard_error": 0.068, "cells": 128, "mean_from_the_stack_with_no_layer": -0.641}, "r2SCAN": {"vacuum_step_hafnia_less_silica_eV": -0.411, "slab_gap_eV": 3.962, "highest_filled_state_shares": {"Si": 0.0, "O": 0.93, "Hf": 0.05, "Pr": 0.0, "Li": 0.02}, "lowest_empty_state_shares": {"Si": 0.06, "O": 0.56, "Hf": 0.31, "Pr": 0.03, "Li": 0.05}, "threshold_shift_V": -0.985, "largest_force_left_eV_per_angstrom": 0.07, "dopants": {"Li": {"effective_coordination_number": 2.96, "oxygen_bond_angstrom": 1.904, "share_of_its_oxygens_on_Si": 0.62, "share_of_its_oxygens_on_Hf": 0.75}, "Pr": {"effective_coordination_number": 6.27, "oxygen_bond_angstrom": 2.495, "share_of_its_oxygens_on_Si": 0.25, "share_of_its_oxygens_on_Hf": 1.0}}, "Si_O_Si_bridges": 41, "oxygens_on_one_Si": 14, "O_O_bonds": 0}, "structure_from_the_learned_potentials": {"cell_angstrom": [10.5, 10.5, 28.0], "elements": "Si O O Si O O O O O O O O O O Si O O O O Si O Si O Si O O O Si O O Si O Si Si O O O O O Si O O Si Si Si Si Si O O O O O O Si Si O O O Si Si Si Si O O O O O O Si Si O O O O Hf O O Hf Hf O O Hf O O O O O Hf Hf O O Hf Hf O O Hf O O O O O Hf O O O Hf Hf Hf O O Hf O O O Hf O O O O O O O O Hf O Hf Hf Hf Hf O O O O O O O O Hf Hf Hf Hf O O O O O Pr Li O O O Li Li Li Pr O Li Li", "tags": "10011111001101001000000010101101100110010001010000011001001111001111100122122122222111111222112121112121222112121222112211221121211122121222111111111111111111", "positions_angstrom": [[5.629, 4.537, 9.705], [6.033, 1.217, 6.39], [3.886, 8.082, 8.706], [3.577, 5.264, 11.817], [3.456, 4.049, 12.973], [10.475, 7.415, 11.713], [10.283, 0.72, 9.503], [7.005, 5.058, 10.591], [4.447, 2.524, 8.116], [1.002, 2.716, 5.353], [6.005, 4.1, 12.796], [6.303, 3.046, 9.617], [8.086, 0.843, 8.075], [1.588, 7.628, 9.859], [3.244, 1.565, 8.646], [6.092, 9.52, 7.922], [1.984, 5.572, 11.52], [9.304, 9.105, 8.124], [6.905, 5.936, 6.118], [1.547, 9.244, 5.956], [5.449, 5.414, 8.368], [9.769, 4.477, 8.585], [0.288, 3.91, 7.485], [2.596, 6.413, 6.08], [4.699, 5.991, 16.773], [10.462, 9.365, 5.677], [8.054, 9.919, 10.396], [6.982, 0.121, 7.092], [4.509, 6.492, 12.204], [4.215, 4.553, 10.479], [2.14, 1.703, 5.968], [7.97, 2.592, 11.697], [6.807, 9.382, 11.348], [4.805, 9.402, 8.893], [7.857, 9.764, 6.024], [8.936, 3.389, 9.392], [1.87, 8.443, 13.11], [8.753, 5.523, 7.895], [1.642, 5.239, 5.482], [4.861, 3.469, 13.716], [5.622, 3.816, 6.217], [9.032, 7.354, 6.061], [8.516, 5.862, 6.331], [5.776, 5.429, 15.737], [4.952, 2.414, 6.566], [0.926, 0.989, 10.658], [9.152, 8.893, 6.489], [4.192, 6.049, 6.06], [2.104, 0.169, 5.416], [2.278, 7.878, 5.374], [9.487, 4.816, 5.47], [2.426, 1.52, 10.068], [0.956, 9.996, 11.351], [5.515, 5.344, 6.733], [2.284, 7.912, 8.457], [5.401, 9.41, 10.43], [2.138, 6.531, 7.634], [2.01, 1.713, 7.604], [8.957, 10.391, 9.095], [0.456, 8.853, 12.393], [0.841, 6.452, 10.696], [7.693, 3.426, 10.419], [3.814, 0.082, 8.484], [1.738, 9.137, 7.56], [0.042, 5.397, 9.762], [0.577, 2.098, 11.72], [7.054, 7.9, 11.945], [1.577, 10.19, 15.234], [2.453, 8.999, 14.532], [0.465, 4.179, 5.895], [3.65, 2.209, 5.618], [4.987, 1.869, 13.724], [7.312, 10.165, 22.581], [2.065, 3.154, 22.598], [5.628, 0.046, 14.542], [2.065, 10.158, 22.586], [4.508, 6.651, 22.647], [9.406, 8.54, 18.453], [5.937, 3.154, 21.107], [9.752, 3.158, 22.644], [7.312, 3.161, 22.574], [0.692, 10.159, 21.114], [9.754, 6.661, 22.638], [9.902, 9.398, 13.521], [10.487, 1.513, 16.895], [7.219, 5.162, 16.5], [6.069, 6.458, 14.523], [4.613, 1.595, 18.214], [4.29, 5.078, 18.563], [2.064, 6.661, 22.597], [4.508, 3.149, 22.642], [0.694, 3.16, 21.123], [7.733, 5.214, 18.579], [0.58, 2.978, 19.033], [10.077, 4.909, 20.829], [1.349, 6.461, 16.719], [2.101, 8.406, 20.635], [8.359, 10.498, 18.363], [7.808, 10.498, 15.365], [0.349, 10.245, 19.02], [7.349, 8.408, 20.63], [6.729, 5.999, 12.625], [10.075, 8.41, 20.823], [5.967, 6.23, 19.014], [2.104, 4.911, 20.642], [8.607, 8.409, 22.212], [3.356, 1.401, 22.22], [9.43, 1.646, 18.698], [7.737, 8.163, 17.349], [7.35, 4.916, 20.625], [1.58, 9.838, 17.378], [4.508, 10.151, 22.645], [5.509, 1.038, 16.511], [9.754, 10.159, 22.637], [8.604, 1.409, 22.208], [7.348, 1.41, 20.623], [5.596, 10.406, 18.909], [3.49, 3.41, 17.76], [10.076, 1.412, 20.824], [4.821, 1.402, 20.823], [2.618, 6.054, 18.298], [9.107, 6.522, 18.871], [4.826, 4.905, 20.832], [3.356, 8.401, 22.22], [8.526, 3.345, 18.194], [1.6, 2.835, 17.415], [8.604, 4.909, 22.212], [6.716, 9.908, 17.312], [5.938, 10.155, 21.112], [2.68, 1.088, 17.635], [5.797, 8.963, 15.762], [9.633, 2.146, 14.386], [2.1, 1.414, 20.635], [4.824, 8.403, 20.829], [5.638, 3.257, 18.976], [7.314, 6.66, 22.591], [0.802, 7.845, 18.086], [0.695, 6.66, 21.12], [5.943, 6.655, 21.117], [3.36, 4.902, 22.225], [9.814, 0.326, 15.141], [6.504, 10.344, 12.645], [2.416, 7.658, 15.482], [10.013, 9.306, 16.553], [5.089, 4.037, 15.211], [1.09, 4.399, 16.279], [9.266, 4.227, 15.336], [1.821, 3.258, 12.205], [8.408, 5.685, 13.616], [10.0, 6.438, 15.892], [3.914, 9.537, 14.056], [4.285, 7.917, 16.485], [9.485, 2.17, 12.543], [6.451, 1.799, 12.318], [8.311, 7.776, 15.086], [3.242, 8.982, 17.643], [3.9, 8.288, 12.389], [2.886, 7.878, 19.02]]}, "structure_after_r2SCAN": {"cell_angstrom": [10.5, 10.5, 28.0], "elements": "Si O O Si O O O O O O O O O O Si O O O O Si O Si O Si O O O Si O O Si O Si Si O O O O O Si O O Si Si Si Si Si O O O O O O Si Si O O O Si Si Si Si O O O O O O Si Si O O O O Hf O O Hf Hf O O Hf O O O O O Hf Hf O O Hf Hf O O Hf O O O O O Hf O O O Hf Hf Hf O O Hf O O O Hf O O O O O O O O Hf O Hf Hf Hf Hf O O O O O O O O Hf Hf Hf Hf O O O O O Pr Li O O O Li Li Li Pr O Li Li", "tags": "10011111001101001000000010101101100110010001010000011001001111001111100122122122222111111222112121112121222112121222112211221121211122121222111111111111111111", "positions_angstrom": [[5.62, 4.514, 9.69], [6.033, 1.217, 6.39], [3.886, 8.082, 8.706], [3.584, 5.283, 11.763], [3.457, 4.107, 12.958], [10.458, 7.42, 11.671], [10.3, 0.766, 9.438], [7.034, 5.042, 10.507], [4.447, 2.524, 8.116], [1.002, 2.716, 5.353], [5.992, 4.133, 12.659], [6.291, 3.021, 9.59], [8.086, 0.843, 8.075], [1.576, 7.632, 9.845], [3.244, 1.565, 8.646], [6.092, 9.52, 7.922], [1.982, 5.572, 11.484], [9.304, 9.105, 8.124], [6.905, 5.936, 6.118], [1.547, 9.244, 5.956], [5.449, 5.414, 8.368], [9.769, 4.477, 8.585], [0.288, 3.91, 7.485], [2.596, 6.413, 6.08], [4.764, 6.07, 16.626], [10.462, 9.365, 5.677], [8.092, 9.935, 10.366], [6.982, 0.121, 7.092], [4.529, 6.519, 12.07], [4.196, 4.516, 10.439], [2.14, 1.703, 5.968], [7.956, 2.558, 11.636], [6.85, 9.404, 11.306], [4.805, 9.402, 8.893], [7.857, 9.764, 6.024], [8.935, 3.365, 9.348], [1.917, 8.482, 12.957], [8.753, 5.523, 7.895], [1.642, 5.239, 5.482], [4.888, 3.514, 13.632], [5.622, 3.816, 6.217], [9.032, 7.354, 6.061], [8.516, 5.862, 6.331], [5.842, 5.515, 15.597], [4.952, 2.414, 6.566], [0.922, 1.035, 10.616], [9.152, 8.893, 6.489], [4.192, 6.049, 6.06], [2.104, 0.169, 5.416], [2.278, 7.878, 5.374], [9.487, 4.816, 5.47], [2.441, 1.53, 10.061], [0.917, 10.034, 11.278], [5.515, 5.344, 6.733], [2.284, 7.912, 8.457], [5.42, 9.397, 10.417], [2.138, 6.531, 7.634], [2.01, 1.713, 7.604], [8.983, 10.41, 9.076], [0.468, 8.866, 12.308], [0.836, 6.451, 10.68], [7.69, 3.405, 10.368], [3.814, 0.082, 8.484], [1.738, 9.137, 7.56], [0.033, 5.39, 9.757], [0.574, 2.165, 11.654], [7.12, 7.933, 11.91], [1.657, 10.258, 15.029], [2.53, 9.049, 14.36], [0.465, 4.179, 5.895], [3.65, 2.209, 5.618], [4.978, 1.914, 13.617], [7.448, 10.313, 22.383], [2.2, 3.302, 22.401], [5.68, 0.106, 14.436], [2.2, 10.306, 22.389], [4.644, 6.798, 22.45], [9.522, 8.662, 18.29], [6.073, 3.302, 20.909], [9.888, 3.305, 22.447], [7.448, 3.309, 22.377], [0.828, 10.307, 20.917], [9.889, 6.809, 22.441], [9.914, 9.398, 13.434], [10.613, 1.592, 16.718], [7.301, 5.313, 16.331], [6.098, 6.534, 14.369], [4.723, 1.722, 18.05], [4.36, 5.206, 18.434], [2.2, 6.809, 22.399], [4.644, 3.296, 22.445], [0.83, 3.308, 20.926], [7.838, 5.355, 18.397], [0.69, 3.112, 18.836], [10.213, 5.056, 20.631], [1.415, 6.55, 16.548], [2.236, 8.554, 20.437], [8.458, 10.635, 18.173], [7.868, 10.536, 15.204], [0.451, 10.401, 18.828], [7.485, 8.556, 20.432], [6.793, 6.012, 12.527], [10.211, 8.558, 20.625], [6.082, 6.362, 18.822], [2.239, 5.059, 20.444], [8.743, 8.557, 22.014], [3.492, 1.549, 22.022], [9.552, 1.763, 18.51], [7.832, 8.259, 17.214], [7.486, 5.064, 20.428], [1.677, 9.977, 17.174], [4.643, 10.299, 22.447], [5.616, 1.132, 16.357], [9.889, 10.307, 22.44], [8.739, 1.557, 22.011], [7.483, 1.557, 20.425], [5.702, 10.539, 18.748], [3.568, 3.527, 17.665], [10.212, 1.56, 20.627], [4.956, 1.55, 20.626], [2.684, 6.166, 18.124], [9.226, 6.644, 18.703], [4.962, 5.053, 20.634], [3.492, 8.548, 22.023], [8.69, 3.498, 17.886], [1.709, 2.938, 17.226], [8.74, 5.056, 22.014], [6.811, 9.99, 17.166], [6.074, 10.302, 20.915], [2.807, 1.211, 17.406], [5.868, 9.024, 15.636], [9.686, 2.234, 14.281], [2.236, 1.561, 20.437], [4.96, 8.55, 20.632], [5.773, 3.398, 18.774], [7.45, 6.808, 22.393], [0.918, 7.982, 17.908], [0.83, 6.807, 20.922], [6.079, 6.803, 20.92], [3.495, 5.05, 22.027], [9.862, 0.402, 14.988], [6.551, 10.405, 12.555], [2.491, 7.712, 15.309], [10.089, 9.415, 16.395], [5.199, 4.088, 15.11], [1.178, 4.488, 16.084], [9.329, 4.297, 15.32], [1.768, 3.315, 12.313], [8.434, 5.676, 13.521], [10.069, 6.542, 15.769], [3.994, 9.565, 13.887], [4.362, 7.988, 16.324], [9.489, 2.274, 12.475], [6.391, 1.82, 12.197], [8.359, 7.852, 14.954], [3.334, 9.114, 17.428], [4.03, 8.334, 12.244], [2.872, 7.994, 18.771]]}, "notes_on_the_results": {"known_limit": "Where our DFT code holds a lanthanide's 4f shell in the core, it uses pslibrary's PAW files with an added f projector. That projector was set by agreement with VASP, so a repeat in VASP isn't wholly independent. "}, "run_times": ["melt and quench of 2 cells with the learned potential PET-MAD, 64 runs (158 atoms): 2,025 to 6,160 s each on 4 vCPUs (AMD EPYC, Intel Xeon).", "r²SCAN relaxation in our DFT code, 128 runs (158 atoms): 114 to 981 s each on 16 vCPUs (AMD EPYC, Intel Xeon).", "HSE06 single point in our DFT code, 4 runs (158 atoms): 711 to 928 s each on 16 vCPUs (Intel Xeon)."]}